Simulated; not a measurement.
{"formula": "ZnMoN2", "space_group": "P6_3/mmc", "property": "Seebeck coefficient against doping and temperature", "of": {"carriers": "electrons"}, "method": {"name": "Boltzmann equation at a constant relaxation time, on HSE06's bands with spin–orbit coupling, as our own script fitted them to its levels and r²SCAN's", "program": "The DFT code and BoltzTraP2 26.3.1", "known_error": "In our tests on 16 doped crystals with gaps under 1 eV in r²SCAN, it missed 66 measured coefficients by 20 μV/K in the median, and nine in ten by under 70. Our checks add no k-points between the lines that a note describes, so a value can occasionally be off by several times what they show, above all where many bands cross near an edge, as in a supercell."}, "notes": ["Each mass is that of one parabolic band with as many electrons and the same conductivity or Seebeck coefficient. Those are of the electrons alone, and count the undoped crystal's own among them.", "The values without an axis are for grains of all orientations side by side.", "While one sign of carrier conducts, the coefficient depends on how the relaxation time changes with energy, and not on its length. The second set of values has scattering in proportion to the density of states, which in doped crystals missed measurements by more, nearly always falling short, and sometimes had the wrong sign.", "Doping only moves the Fermi level in the static crystal's bands, which is crude at 10²¹ per cm³. Phonon drag and polarons are left out, and whether the crystal can be so doped or so heated isn't calculated."], "caution": "Some of these results are doubtful; see the notes after them.", "structure": {"cell": {"a": 2.905, "c": 10.694}, "sites": [["Zn", "2a", 0, 0, 0], ["Mo", "2c", "1/3", "2/3", 0.25], ["N", "4f", "1/3", "2/3", 0.6294]], "relaxed_in": "r²SCAN", "starting_structure": "a calculated one from the Open Quantum Materials Database"}, "values": {"net_doping_per_cm3": [1e+18, 1e+19, 1e+20, 1e+21], "seebeck_coefficient_microvolt_per_K": {"300 K": [-564, -366, -180, -53], "600 K": [-656, -458, -264, -102], "900 K": [-618, -513, -318, -144]}, "seebeck_coefficient_with_scattering_by_density_of_states_microvolt_per_K": {"300 K": [-517, -320, -139, -28], "600 K": [-604, -406, -214, -58], "900 K": [-361, -452, -260, -87]}, "seebeck_coefficient_by_axis_microvolt_per_K": {"a": {"300 K": [-564, -367, -180, -52], "600 K": [-655, -457, -263, -102], "900 K": [-602, -513, -319, -146]}, "c": {"300 K": [-563, -366, -180, -54], "600 K": [-656, -458, -264, -103], "900 K": [-642, -513, -318, -141]}}, "conductivity_over_relaxation_time_1e18_per_ohm_m_s": {"300 K": [0.053, 0.53, 5.2, 48], "600 K": [0.051, 0.51, 5.0, 46], "900 K": [0.055, 0.48, 4.7, 44]}, "conductivity_over_relaxation_time_by_axis_1e18_per_ohm_m_s": {"a": {"300 K": [0.047, 0.47, 4.6, 42], "600 K": [0.045, 0.45, 4.4, 40], "900 K": [0.049, 0.42, 4.2, 39]}, "c": {"300 K": [0.066, 0.66, 6.5, 59], "600 K": [0.063, 0.63, 6.2, 58], "900 K": [0.067, 0.59, 5.9, 55]}}, "undoped_seebeck_coefficient_microvolt_per_K": {"600 K": -187, "900 K": -137}, "undoped_seebeck_coefficient_with_scattering_by_density_of_states_microvolt_per_K": {"600 K": 446, "900 K": 329}, "undoped_seebeck_coefficient_by_axis_microvolt_per_K": {"a": {"600 K": -92, "900 K": -66}, "c": {"600 K": -356, "900 K": -264}}, "undoped_conductivity_over_relaxation_time_1e18_per_ohm_m_s": {"600 K": 0.00061, "900 K": 0.026}, "undoped_conductivity_over_relaxation_time_by_axis_1e18_per_ohm_m_s": {"a": {"600 K": 0.00058, "900 K": 0.025}, "c": {"600 K": 0.00066, "900 K": 0.028}}, "undoped_carriers_of_each_sign_per_cm3": {"600 K": 6700000000000000.0, "900 K": 3e+17}, "fermi_level_above_the_conduction_band_bottom_eV": {"300 K": [-0.1, -0.04, 0.03, 0.2], "600 K": [-0.27, -0.15, -0.02, 0.18], "900 K": [-0.44, -0.27, -0.08, 0.16]}, "conductivity_mass_in_electron_masses": {"300 K": [0.53, 0.53, 0.54, 0.59], "600 K": [0.56, 0.56, 0.56, 0.61], "900 K": [0.59, 0.59, 0.59, 0.64]}, "seebeck_mass_in_electron_masses": {"300 K": [1.7, 1.7, 1.7, 1.8], "600 K": [1.8, 1.8, 1.8, 1.8], "900 K": [1.8, 1.8, 1.8, 1.9]}, "highest_power_factor_over_relaxation_time_1e10_W_per_m_K2_s": {"300 K": 18, "600 K": 49, "900 K": 91}, "doping_at_that_power_factor_per_cm3": {"300 K": 2e+20, "600 K": 6e+20, "900 K": 1e+21}, "seebeck_coefficient_at_that_power_factor_microvolt_per_K": {"300 K": -134, "600 K": -133, "900 K": -144}, "gap_of_these_bands_eV": 0.98}, "ground_state": {"method": "r²SCAN", "program": "dft", "energy_above_hull_meV_per_atom": 22, "magnetic_order": "none"}, "notes_on_the_results": {"notes": ["The bands are r²SCAN's, corrected by a fit to HSE06's own levels at 48 k-points. Near the edges the fit misses a point that is left out of it by about 1 meV, on average.", "The bands have a gap of 0.98 eV, against a gap of 0.48 eV in r²SCAN with spin–orbit coupling.", "Within 0.3 eV of their bottom, the conduction bands have minima at a point near k = (0.16, 0.15, 0) (6 valleys). Here k is in the reciprocal axes of the conventional cell. Valleys with a barrier of under 15 meV between them count as one. Where two bands cross, the interpolation can make the crossing look like a valley.", "The sums count the calculated bands' states within 1.2 eV of the band edges, with BoltzTraP2's limit on the Fermi function's argument (fd._FD_XMAX) set to 60. For the second set, our script finds the mean squared velocity at each energy in bins of 0.005 meV, on up to eight randomly shifted k-meshes.", "BoltzTraP2 interpolated the bands from 360 k-points that symmetry leaves distinct, and misses further points near the edges by about 1 meV. The crystal's lattice planes lie up to 10.7 Å apart, so each k-point near a band edge was put on a line of 16 across the zone, at right angles to those planes. As a check, the sums were repeated with lines of half as many, and with a Fourier series that is smoother from one line to the next, each time with other random shifts. That changes the given tables of Seebeck coefficients and conductivities by 4% or less, with a coefficient's size taken as at least 86 μV/K and at most 500.", "The undoped crystal's own electrons and holes change the coefficient by 10 μV/K or more up to 10¹⁸ per cm³ at 900 K, and the second set's often at heavier doping and lower temperature too. Those values hang on the gap, and on giving electrons and holes the same relaxation time.", "The undoped values hang on the gap, and the coefficient above all on the assumption that electrons and holes have the same relaxation time. At 600 and 900 K the two sets disagree even in its sign, so the bands alone don't settle it. At 600 K they hold only for a perfect crystal, since a real one's defects can outnumber so few carriers. At 300 K so few carriers cross the gap that they aren't given.", "The highest power factor is sought among the dopings of 10¹⁷ to 10²¹ per cm³ that give the coefficient the carriers' own sign, and leave the Fermi level within 0.5 eV of the gap. At 900 K it is still rising at one of those limits.", "The remaining notes are on the crystal's structure and ground state.", "Another structure of this formula, one from the Materials Project in space group P6_3mc, lies 15 meV per atom below the crystal.", "In r²SCAN, a gap as narrow as this crystal's is often half the real one, or less."]}, "run_times": {"this_property": ["r²SCAN+SOC single point with band energies, 2 runs (8 atoms, 300 k-points): 8 s (bands at 63 k-points) and 9 s (bands at 112 k-points) on 16 vCPUs (AMD EPYC).", "r²SCAN+SOC single point with band energies, 2 runs (8 atoms, 300 k-points): 11 s (bands at 16 k-points) and 12 s (bands at 3 k-points) on 4 vCPUs (AMD EPYC).", "Gaussian-process model of a hybrid's correction to the bands, 3 runs: 1 to 2 s each on 4 vCPUs (AMD EPYC), summing to 4 s.", "HSE06+SOC single point with band energies, 2 runs (8 atoms, 98 k-points, light settings): 43 s (bands at 18 k-points) and 44 s (bands at 14 k-points) on 16 vCPUs (AMD EPYC).", "r²SCAN+SOC single point with band energies, 2 runs (8 atoms, 300 k-points, bands at 114 k-points): 15 s each on 16 vCPUs (Intel Xeon).", "BoltzTraP2, band interpolation and Boltzmann transport, 3 runs (8 atoms, 4 bands): from 10 s to 14 s (both of those: 360 irreducible k-points) on 4 vCPUs (AMD EPYC), summing to 35 s.", "BoltzTraP2, band interpolation and search for valleys (8 atoms, 4 bands, 138 irreducible k-points): 3 s on 4 vCPUs (AMD EPYC).", "Together these used 40 vCPU-minutes."]}}